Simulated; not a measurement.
{"formula": "Fr2EuAgBr6", "space_group": "Fm-3m", "property": "orbital make-up of the electronic states", "method": {"name": "r²SCAN+rVV10, with Löwdin's projections of the states", "program": "our DFT code", "known_error": "In our tests on 61 crystals, our DFT code and VASP agreed within 0.05 eV on a centre and 1 point on a share nine times in ten, but another choice of orbitals often changes a share by 10 to 60% of itself, and typically moves a centre by 0.1 eV, or by 0.3 for an early metal's d and 0.7 for a metal's p."}, "notes": ["Our DFT code projects the states on free atoms' orbitals, made orthogonal by Löwdin's method, and our own script averages over energy, so counts and shares are approximate.", "A shell's centre is the mean energy of the middle 80% of its filled states, over all its element's atoms, and its marks are the means around their 10% and 90% points. Its count includes its share of the bonds, so a formally empty shell has one too.", "Energies are from the Fermi level, and states are counted down to −12 eV, or −17 for Eu 5d and Br 4p. A shell may have gaps between its marks, so its centre is a mean and needn't be a level. Weight in a distant band can pull a mark far out, and the centre too.", "Densities of states are of both spins, and are converged to about 5%, except beside narrow peaks and in dips. Those at the Fermi level are averaged over about 0.1 eV, so beside a steep edge they take in its tail.", "The empty d shell of Fr isn't projected on, though those of Ca, Sr and Ba are. So the other atoms' figures take in part of that weight, and can read up to about a fifth higher than they would beside one of those three.", "The rest of the states lies in shells that aren't named, such as most elements' outer s, or in no orbital, as between the atoms. Most metals' empty p shells aren't projected on, so their neighbours' counts and shares take in part of that weight.", "The d shell of Eu is wide enough to take in part of the neighbours' states, so its weight in the filled states and at the Fermi level can be too high.", "These states are calculated without spin–orbit coupling, which would split Br 4p and Eu 4f.", "The remaining notes are on the crystal's structure and ground state.", "Nearly all the compounds of Fr from which the hull is built are copies of like elements' compounds, so a missing competing phase is likelier than usual.", "r²SCAN can make the volume of a compound of divalent Eu 5% too small. It also binds trivalent Eu too weakly, by about 0.6 eV for each Eu atom beyond its usual error, in our test against measurement."], "caution": "The crystal's structure or ground state is in some doubt; see the notes after the results.", "structure": {"cell": {"a": 11.256}, "sites": [["Fr", "8c", 0.25, 0.25, 0.25], ["Ag", "4a", 0, 0, 0], ["Eu", "4b", 0.5, 0.5, 0.5], ["Br", "24e", 0.2469, 0, 0]], "relaxed_in": "r²SCAN+rVV10", "starting_structure": "a guess, made by putting other elements into another crystal's structure, with its cell estimated from like compounds, by learned potentials and a fit to DFT's volumes"}, "values": {"filled_shells": {"Ag 4d": {"electrons_per_atom": 9.8, "centre_eV": -2.53, "lower_mark_eV": -3.7, "upper_mark_eV": -0.7}, "Eu 5d": {"electrons_per_atom": 1.7, "centre_eV": null, "lower_mark_eV": null, "upper_mark_eV": -1.2}, "Eu 4f": {"electrons_per_atom": 6.5, "centre_eV": -0.87, "lower_mark_eV": -1.5, "upper_mark_eV": -0.4}, "Br 4p": {"electrons_per_atom": 5.5, "centre_eV": -1.86, "lower_mark_eV": -3.4, "upper_mark_eV": -0.9}}, "states_at_the_fermi_level_per_eV_per_atom": 0.41, "mean_states_per_eV_per_atom_in_ranges_from_the_fermi_level": {"−1.5 to 0 eV": 1.5, "−0.3 to 0 eV": 0.42, "0 to 0.3 eV": 0.32, "0 to 1.5 eV": 0.066}, "shares_at_the_fermi_level_percent": {"Eu 4f": 55, "Br 4p": 31, "Ag 4d": 12, "Eu 5d": 1, "the rest": 2}, "states_at_the_fermi_level_per_eV_per_atom_of_its_element": {"Ag 4d": 0.48, "Eu 5d": 0.027, "Eu 4f": 2.25, "Br 4p": 0.21}}, "ground_state": {"method": "r²SCAN+rVV10", "program": "our DFT code", "energy_above_hull_meV_per_atom": 0, "magnetic_order": "ferromagnetic"}, "notes_on_the_results": {"notes": ["Part of Eu 5d lies far down, among the s bands, which pull its lower mark down to −14.1 eV, and can pull its centre too, which comes out at −4.36 eV, so neither is given as a value.", "Within 1.5 eV of the Fermi level the density of states, per eV and atom and averaged over about 0.1 eV, is highest (3.21) at −1.45 eV. It stays above half of that from −1.68 to −1.27 eV, which reaches beyond those 1.5 eV. Within 1.5 eV of the Fermi level it is lowest (0.000) at the upper end of that range.", "The remaining notes are on the crystal's structure and ground state.", "Its Eu has a moment of about 6 μB, which marks it as trivalent, or nearly so. The real trivalent ion has no moment in its ground state, since its orbital moment, which is left out here, cancels its spin. r²SCAN+rVV10 also puts its one empty majority-spin 4f level at or just above the Fermi level, which closes any real gap or makes it far too narrow.", "A distortion to a lower symmetry strains the crystal by up to 0.6% and shifts atoms by up to 0.02 Å, which is averaged out in the structure that is given.", "r²SCAN puts europium's filled 4f states too high, which often closes a gap, and then makes its magnetic order unreliable. In that functional the crystal's electrons nearly fill whole bands, so the real one may well be a semiconductor.", "r²SCAN+rVV10 can choose the wrong magnetic order in a metal."]}, "run_times": {"this_property": ["Our DFT code, r²SCAN+rVV10 single point with density of states (10 atoms, 6×6×6 k-mesh, 10×10×10 k-mesh for the density of states, spin-polarised): 46 s on 16 vCPUs (AMD EPYC)."]}}